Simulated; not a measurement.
{"material": "amorphous Sb₂₈Ge₁₀Se₅₂S₁₀", "nominal_atomic_percent": {"Ge": 10.0, "S": 10.0, "Sb": 28.0, "Se": 52.0}, "how_its_cells_were_made": "A learned potential (a NEP) cooled 6 melts of about 100 atoms (starting temperature 1200 K) at 0.7 K/ps, under 0.3 GPa, and another, PET-MAD, annealed them. VASP, in r²SCAN+rVV10 without spin, then relaxed each glass's atoms and volume at 0 K. The melts were cooled under a load, which was chosen to bring six trial glasses near their measured densities. So fast a quench leaves more disorder than a real glass has, and the composition may really crystallise or unmix.", "cell": "Number 2 of 6. One cell's values scatter about the glass's.", "atoms_in_the_cell": {"Ge": 10, "S": 10, "Sb": 28, "Se": 52}, "structure": {"method": "A learned potential's quench, last relaxed in r²SCAN+rVV10 by our DFT code.", "cubic_cell_side_angstrom": 14.5, "positions_angstrom": {"Ge": [[4.25, 9.13, 7.86], [4.61, 7.13, 4.95], [8.08, 6.93, 3.76], [5.0, 9.56, 14.39], [7.77, 3.25, 2.98], [2.05, 3.54, 9.31], [7.17, 13.17, 8.95], [0.63, 3.07, 6.09], [12.22, 2.25, 14.04], [2.23, 0.15, 4.65]], "S": [[3.56, 5.73, 3.64], [14.3, 5.42, 2.37], [0.4, 2.44, 8.22], [6.69, 6.47, 5.47], [9.53, 2.67, 4.19], [11.25, 4.46, 7.39], [8.5, 0.01, 10.15], [5.43, 11.19, 1.39], [3.45, 7.27, 6.86], [13.99, 10.9, 10.97]], "Sb": [[5.25, 12.15, 6.12], [6.7, 3.94, 11.02], [5.14, 0.99, 1.46], [7.98, 1.41, 5.73], [12.79, 9.39, 6.48], [13.74, 12.49, 5.06], [10.01, 5.55, 11.34], [4.34, 6.06, 9.64], [3.37, 0.65, 10.46], [14.11, 5.05, 13.19], [10.01, 2.78, 8.78], [6.73, 9.45, 10.23], [0.51, 10.28, 13.96], [8.02, 11.38, 12.89], [10.47, 13.37, 9.01], [1.29, 2.53, 2.15], [10.34, 13.35, 4.35], [3.4, 12.34, 0.55], [13.16, 6.58, 9.08], [12.39, 12.55, 12.16], [0.69, 12.78, 10.0], [8.53, 10.34, 4.45], [12.29, 5.82, 0.89], [9.48, 6.19, 7.26], [12.89, 4.8, 4.29], [9.5, 13.73, 0.67], [2.64, 7.88, 2.53], [11.74, 8.92, 12.78]], "Se": [[10.9, 7.9, 8.77], [13.02, 8.82, 0.55], [1.87, 2.51, 11.4], [7.83, 6.11, 9.93], [4.2, 3.34, 8.47], [10.03, 7.11, 13.43], [0.32, 5.41, 5.95], [7.75, 3.19, 7.6], [6.01, 2.62, 4.43], [7.96, 12.75, 3.43], [7.93, 5.38, 2.0], [13.61, 7.32, 11.69], [1.72, 5.83, 9.77], [13.33, 14.49, 10.68], [1.16, 14.44, 2.55], [10.17, 7.29, 4.87], [4.2, 7.43, 0.5], [5.6, 14.34, 7.54], [3.63, 10.84, 12.93], [5.63, 14.13, 13.69], [2.17, 13.49, 12.04], [10.03, 11.22, 0.08], [3.47, 2.76, 0.61], [0.06, 8.51, 8.13], [3.15, 11.14, 7.25], [7.04, 8.97, 13.34], [4.38, 9.22, 3.93], [9.25, 10.45, 10.81], [12.72, 11.87, 7.39], [8.64, 3.88, 12.77], [2.75, 2.43, 5.14], [1.67, 10.71, 1.78], [4.16, 13.38, 4.13], [4.86, 5.37, 12.12], [5.58, 1.1, 11.86], [0.99, 13.82, 6.45], [10.9, 0.44, 13.18], [11.46, 14.26, 2.2], [0.22, 10.12, 4.86], [3.75, 8.78, 10.15], [13.41, 2.24, 4.69], [0.09, 2.11, 14.26], [5.75, 11.91, 10.36], [7.93, 8.86, 2.42], [7.45, 2.07, 0.94], [12.37, 3.54, 12.0], [13.9, 12.59, 14.27], [8.74, 12.11, 7.49], [6.6, 9.29, 7.56], [10.98, 0.87, 7.35], [11.14, 3.45, 1.22], [11.01, 10.86, 3.91]]}}, "density": {"method": "The volume that VASP's r²SCAN+rVV10 gave after the learned potential's quench.", "known_error": "It was about 4% under the measured density in 32 chalcogenide glasses and films.", "g_per_cm3": 4.66}, "thermal_conductivity": {"method": "Calculated by the harmonic theory of Allen and Feldman, in r²SCAN+rVV10 without spin, by our plane-wave PAW DFT code. That relaxed the cell's atoms again at its volume, to 0.003 eV/Å, and found its force constants by perturbation theory, at 300 eV and Γ. They were interpolated to 4×4×4 wavevectors, with the long-ranged forces of the Born charges. A mode's diffusivity sums its couplings to the others by the heat flux, and we gave that sum's delta function a Gaussian's standard deviation of 0.38 meV, which is four spacings of the lower half of the modes. The modes have Bose–Einstein statistics, and the structure is frozen at every temperature. Anharmonicity, the long free paths of sound waves, any electrons' heat and a film's interfaces are left out.", "known_error": "It usually reads low, and it failed its check on changes. For about 35 chalcogenide glasses and films at room temperature, it gave a median of about 0.75 of the measured value, and 0.6 to 1.15 for eight in ten. Most bulk selenides read about 0.7, as did Ge₂Sb₂Te₅, the best-measured film, while one laboratory's films and two Te-rich glasses mostly read high. It followed the changes among bulk Ge–Ga–Se glasses, but among like tellurides it did worse than assuming none. Other temperatures are unchecked, and many such glasses soften or crystallise below 600 K.", "at_300_k_w_per_m_k": 0.148, "along_x_y_and_z_at_300_k_w_per_m_k": [0.137, 0.159, 0.147], "by_temperature_w_per_m_k": {"100 K": 0.133, "150 K": 0.141, "200 K": 0.145, "250 K": 0.147, "300 K": 0.148, "400 K": 0.149, "500 K": 0.149, "600 K": 0.15}}, "dielectric_response": {"method": "Perturbation theory in r²SCAN+rVV10 by our DFT code, on one shifted k-point, with the ions' part from the harmonic modes at Γ. One soft mode can dominate that part in a cell.", "known_error": "These weren't checked against measurements, and defect levels in a quenched cell's gap can inflate them. In 99 chalcogenide cells the electronic constant was a median 6% above that of a method in VASP, and the static one 9%.", "electronic_dielectric_constant": 8.07, "static_dielectric_constant": 17.7, "mean_born_charges_e": {"Ge": 2.57, "S": -1.86, "Sb": 2.84, "Se": -1.66}}, "run_times": ["r²SCAN+rVV10 relaxation, perturbation theory with a field and Allen–Feldman sums in our DFT code (100 atoms): 1,088 s on 16 vCPUs (AMD EPYC)."]}